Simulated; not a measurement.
{"formula": "Ca3Rh4Si4", "space_group": "I-43m", "property": "orbital make-up of the electronic states", "method": {"name": "r²SCAN, with Löwdin's projections of the states", "program": "our DFT code", "known_error": "In our tests on 61 crystals, our DFT code and VASP agreed within 0.05 eV on a centre and 1 point on a share nine times in ten, but another choice of orbitals often changes a share by 10 to 60% of itself, and typically moves a centre by 0.1 eV, or by 0.3 for an early metal's d and 0.7 for a metal's p."}, "notes": ["Our DFT code projects the states on free atoms' orbitals, made orthogonal by Löwdin's method, and our own script averages over energy, so counts and shares are approximate.", "A shell's centre is the mean energy of the middle 80% of its filled states, over all its element's atoms, and its marks are the means around their 10% and 90% points. Its count includes its share of the bonds, so a formally empty shell has one too.", "Energies are from the Fermi level, and states are counted down to −12 eV, or −17 for Si 3p. A shell may have gaps between its marks, so its centre is a mean and needn't be a level. Weight in a distant band can pull a mark far out, and the centre too.", "Densities of states are of both spins, and are converged to about 5%, except beside narrow peaks and in dips. Those at the Fermi level are averaged over about 0.1 eV, so beside a steep edge they take in its tail.", "The rest of the states lies in shells that aren't named, such as most elements' outer s, or in no orbital, as between the atoms. Most metals' empty p shells aren't projected on, so their neighbours' counts and shares take in part of that weight.", "The empty d shell of Ca is projected on for the shares, and not for the counts.", "The d shell of Ca is wide enough to take in part of the neighbours' states, so its weight at the Fermi level can be too high."], "values": {"filled_shells": {"Rh 4d": {"electrons_per_atom": 8.5, "centre_eV": -3.23, "lower_mark_eV": -5.3, "upper_mark_eV": -1.5}, "Si 3p": {"electrons_per_atom": 3.0, "centre_eV": -3.37, "lower_mark_eV": -5.2, "upper_mark_eV": -0.8}}, "states_at_the_fermi_level_per_eV_per_atom": 0.36, "mean_states_per_eV_per_atom_in_ranges_from_the_fermi_level": {"−1.5 to 0 eV": 0.43, "−0.3 to 0 eV": 0.38, "0 to 0.3 eV": 0.31, "0 to 1.5 eV": 0.4}, "shares_at_the_fermi_level_percent": {"Si 3p": 32, "Rh 4d": 31, "Ca 3d": 20, "the rest": 17}, "states_at_the_fermi_level_per_eV_per_atom_of_its_element": {"Ca 3d": 0.26, "Rh 4d": 0.31, "Si 3p": 0.32}}, "structure": {"cell": {"a": 7.405}, "sites": [["Ca", "6b", 0, 0.5, 0.5], ["Rh", "8c", 0.139, 0.139, 0.139], ["Si", "8c", 0.3175, 0.3175, 0.3175]], "relaxed_in": "r²SCAN", "starting_structure": "a calculated one from the Open Quantum Materials Database"}, "ground_state": {"method": "r²SCAN", "program": "our DFT code", "energy_above_hull_meV_per_atom": 13, "magnetic_order": "none"}, "notes_on_the_results": {"notes": ["Within 1.5 eV of the Fermi level the density of states, per eV and atom and averaged over about 0.1 eV, is highest (0.69) at −1.30 eV. Within 1.5 eV of the Fermi level it is lowest (0.15) at −0.95 eV."]}, "run_times": {"this_property": ["Our DFT code, r²SCAN single point with density of states, 2 runs (11 atoms, 7×7×7 k-mesh, 13×13×13 k-mesh for the density of states): 13 to 21 s each on 16 vCPUs.", "Of these, the runs added for the analysis of the shells (methods run: r²SCAN) used 3.5 vCPU-minutes.", "Of these, the runs added for the analysis of the Fermi level (methods run: r²SCAN) used 5.6 vCPU-minutes.", "A calculation may also rest on runs that weren't added for it."]}}